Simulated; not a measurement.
{"material": "amorphous Hf₇₆La₁₆Si₈ oxynitride with 44% N", "nominal_atomic_percent": {"Hf": 29.53, "La": 6.22, "N": 26.9, "O": 34.24, "Si": 3.11}, "how_its_cells_were_made": "The learned potential PET-MAD-S 1.6 cooled 6 melts of about 100 atoms (starting temperature 4300 to 4500 K) at 94 to 99 K/ps, with its pressure corrected to DFT's, to 45% of their starting temperature, and then to 300 K in a few ps. VASP, in r²SCAN+rVV10 without spin, then relaxed each glass's atoms and volume at 0 K. Springs kept the hot anions from pairing. So fast a quench leaves more disorder than a real glass has, and the composition may really crystallise or unmix.", "cell": "Number 2 of 6. One cell's values scatter about the glass's.", "atoms_in_the_cell": {"Hf": 29, "La": 7, "N": 27, "O": 34, "Si": 3}, "structure": {"method": "A learned potential's quench, last relaxed in r²SCAN+rVV10 by our DFT code.", "cubic_cell_side_angstrom": 11.062, "positions_angstrom": {"Hf": [[7.24, 10.11, 2.21], [5.09, 4.63, 1.59], [4.93, 0.83, 1.04], [2.24, 2.88, 2.11], [7.31, 8.5, 5.23], [4.11, 5.37, 4.42], [1.86, 0.08, 3.22], [4.41, 9.92, 5.09], [10.54, 2.88, 8.06], [2.59, 8.14, 8.04], [1.78, 1.34, 6.08], [10.69, 3.43, 4.31], [9.67, 7.92, 2.76], [7.84, 2.3, 3.34], [4.47, 8.37, 2.34], [7.73, 5.42, 3.22], [1.92, 5.39, 6.64], [10.48, 0.68, 1.14], [0.05, 8.24, 10.83], [5.95, 9.79, 10.05], [9.98, 10.39, 4.87], [7.89, 7.0, 0.41], [5.05, 6.64, 9.36], [8.07, 8.47, 8.38], [8.2, 1.21, 10.12], [5.55, 2.87, 9.87], [2.34, 5.02, 9.73], [4.78, 1.99, 3.96], [1.76, 8.24, 5.12]], "La": [[2.09, 1.72, 9.97], [10.45, 10.5, 8.46], [10.2, 4.09, 0.67], [1.83, 6.33, 2.02], [6.85, 4.38, 6.34], [7.26, 0.72, 6.73], [9.92, 6.64, 6.28]], "N": [[7.6, 3.21, 10.17], [3.23, 9.01, 6.41], [5.88, 8.91, 3.75], [0.97, 4.28, 8.37], [9.26, 6.06, 1.89], [6.8, 3.77, 2.39], [6.77, 7.8, 9.82], [3.32, 6.25, 8.22], [8.69, 4.03, 4.47], [3.89, 3.75, 3.17], [2.96, 9.28, 3.56], [4.23, 8.7, 9.47], [2.38, 6.35, 4.77], [3.66, 3.5, 9.11], [4.1, 6.37, 2.56], [10.29, 1.98, 10.4], [4.52, 2.83, 0.61], [9.0, 9.5, 6.51], [1.02, 7.36, 6.97], [5.62, 9.71, 1.0], [3.68, 4.07, 6.18], [6.21, 0.88, 2.79], [1.36, 1.2, 1.36], [3.57, 0.71, 5.01], [5.96, 0.91, 10.2], [7.82, 10.36, 9.08], [8.58, 8.7, 1.21]], "O": [[0.32, 8.06, 1.73], [8.81, 5.61, 10.2], [1.78, 3.9, 0.35], [10.73, 10.23, 10.85], [6.49, 6.31, 1.56], [6.12, 9.83, 6.31], [8.51, 7.04, 4.36], [8.87, 4.32, 7.91], [4.29, 5.68, 10.85], [8.98, 1.46, 8.09], [6.45, 2.39, 5.05], [10.86, 8.3, 4.51], [0.73, 4.22, 2.72], [1.09, 6.49, 10.68], [11.03, 2.46, 6.11], [9.84, 8.08, 9.21], [10.9, 10.68, 2.94], [8.32, 0.5, 1.02], [6.47, 5.13, 8.8], [1.64, 9.16, 9.68], [0.77, 1.16, 8.04], [1.41, 2.0, 4.04], [7.46, 7.18, 6.86], [5.64, 2.63, 7.64], [3.39, 10.9, 10.85], [0.2, 4.95, 5.53], [8.5, 9.51, 3.77], [0.91, 10.68, 5.46], [8.84, 0.96, 4.82], [6.11, 5.71, 4.66], [3.17, 1.61, 7.5], [3.52, 1.12, 2.47], [2.92, 8.45, 0.85], [9.76, 2.39, 2.45]], "Si": [[4.0, 3.02, 7.51], [3.08, 9.33, 10.58], [7.96, 4.58, 9.29]]}}, "density": {"method": "The volume that VASP's r²SCAN+rVV10 gave after the learned potential's quench.", "known_error": "It was 4% from the measured density (root mean square) in 45 oxide glasses and dense films.", "g_per_cm3": 8.78}, "thermal_conductivity": {"method": "Calculated by the harmonic theory of Allen and Feldman, in r²SCAN+rVV10 without spin, by our plane-wave PAW DFT code. That relaxed the cell's atoms again at its volume, to 0.003 eV/Å, and found its force constants by perturbation theory, at 500 eV and Γ. They were interpolated to 4×4×4 wavevectors, with the long-ranged forces of the Born charges. A mode's diffusivity sums its couplings to the others by the heat flux, and we gave that sum's delta function a Gaussian's standard deviation of 1.1 meV, which is four spacings of the lower half of the modes. The modes have Bose–Einstein statistics, and the structure is frozen at every temperature. Anharmonicity, the long free paths of sound waves, any electrons' heat and a film's interfaces are left out.", "known_error": "It usually reads low, and it failed its check on films. For about 55 bulk oxide glasses at room temperature, it gave a median 0.8 of the measured value, and 0.65 to 1.1 for eight in ten. About a quarter of those were measured as diffusivities, which we multiplied by our own heat capacities. For 19 oxide and nitride films the median was 0.8 too, but that range was 0.5 to 1.6, and it predicted the changes between one laboratory's films no better than assuming none. In–Zn and In–Ga–Zn oxides read 0.45 to 0.75, and no oxide of Hf or Zr could be checked. Other temperatures are nearly unchecked, and the cold values can be much lower still, as Si₃N₄'s was at 100 K.", "at_300_k_w_per_m_k": 0.768, "along_x_y_and_z_at_300_k_w_per_m_k": [0.787, 0.761, 0.756], "by_temperature_w_per_m_k": {"100 K": 0.399, "150 K": 0.537, "200 K": 0.64, "250 K": 0.715, "300 K": 0.768, "400 K": 0.835, "500 K": 0.872, "600 K": 0.894}}, "dielectric_response": {"method": "Perturbation theory in r²SCAN+rVV10 by our DFT code, on a shifted 2×2×2 mesh, with the ions' part from the harmonic modes at Γ. One soft mode can dominate that part in a cell.", "known_error": "These weren't themselves checked against measurements. In 356 oxide cells both constants were a median 2% above those of a method in VASP, whose static constant erred by about 25% against measured oxides. That one was 1.6 to 1.8 times too high for five of nine films with much La or Zr, and only 0.4 to 0.6 of the four highest measured constants, those of Nb₂O₅, SrTa₂O₆, LaLuO₃ and a bismuth borate.", "electronic_dielectric_constant": 5.59, "static_dielectric_constant": 26.1, "mean_born_charges_e": {"Hf": 4.78, "La": 4.31, "N": -3.26, "O": -2.68, "Si": 3.41}}, "run_times": ["r²SCAN+rVV10 relaxation, perturbation theory with a field and Allen–Feldman sums in our DFT code (100 atoms): 851 s on 16 vCPUs (AMD EPYC)."]}